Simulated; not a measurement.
{"formula": "Li2TlBiBr6", "space_group": "R-3", "property": "refractive index and optical absorption", "method": {"name": "r²SCAN+rVV10 by independent particles, moved to HSE06's gap, without excitons, local fields, phonons or spin–orbit coupling", "program": "dft", "known_error": "In our tests on 54 crystals with direct gaps over 1.2 eV, it missed the refractive index measured below the gap by 3% on average, while Abbe numbers were about a quarter too high, and absorption near the edge was often only half the measured."}, "notes": ["If p, d or f levels of Tl and Bi form a band edge, spin–orbit coupling mixes them, which can shrink the spread between polarisations.", "The onsets share the error of HSE06's gap. In our tests on ten halides of Tl or Pb, HSE06 without spin–orbit coupling missed the measured gap by 0.3 eV on average, either way.", "In our tests on five halides of Tl or Pb, HSE06's gap with the coupling was 0.4 to 1.0 eV narrower than the measured one.", "The remaining notes are on the crystal's structure and ground state.", "Without spin–orbit coupling, the gap in r²SCAN+rVV10 of a compound of Pb, Bi or Po can be far wider than the real one, as it is in PbTe and Bi₂Te₃.", "With spin–orbit coupling a gap in r²SCAN+rVV10 is usually too narrow, so it needn't be nearer the real one than the gap without."], "caution": "Some of these results are doubtful; see the notes after them.", "values": {"refractive_index_at_long_wavelengths": 2.05, "electronic_permittivity": 4.2, "refractive_index_at_589_nm": 2.15, "refractive_index_at_589_nm_by_polarisation": {"across c": 2.15, "along c": 2.17}, "birefringence_at_long_wavelengths": 0.015, "birefringence_at_589_nm": 0.02, "abbe_number": 13, "onset_of_direct_absorption_at_1_per_μm_eV": 3.61, "onset_above_band_gap_eV": 0.11, "onset_of_direct_absorption_at_10_per_μm_eV": 3.96, "direct_absorption_at_589_nm_per_μm": 0, "efficiency_of_an_ideal_solar_cell_0.5_μm_thick_by_direct_absorption_percent": 0.9}, "structure": {"cell": {"a": 6.935, "c": 23.436}, "sites": [["Li", "6c", 0, 0, 0.1689], ["Tl", "3a", 0, 0, 0], ["Bi", "3b", 0, 0, 0.5], ["Br", "18f", 0.0054, 0.3473, 0.4329]], "relaxed_in": "r²SCAN+rVV10", "starting_structure": "a calculated one from the Alexandria database"}, "ground_state": {"method": "r²SCAN+rVV10", "program": "dft", "energy_above_hull_meV_per_atom": 33, "magnetic_order": "none"}, "notes_on_the_results": {"notes": ["Every transition is moved up by 0.35 eV, which makes the least direct gap 3.50 eV, as in HSE06. That is also its band gap.", "The transition across r²SCAN+rVV10's least direct gap, at Γ, is allowed: its Kane energy 2|p|²/m is 1.61 eV, as a mean over polarisations (0.00 across c and 4.8 along c).", "Some polarisation reaches 1 per μm at 3.52 eV, and at 3.66 eV all of them do, a spread of 0.13 eV. By axis, it is first reached at 3.66 eV across c and 3.52 eV along c.", "Up to 11 eV, the mean ε₂, smoothed by 0.1 eV, has peaks of 6.6 at 4.6 eV, 6.6 at 5.1 eV, 3.4 at 6.8 eV and 4.9 at 9.4 eV.", "Spin–orbit coupling, which is left out, narrows the least direct gap by 1.06 eV, and may move the onsets by as much. The Abbe number would be lower, with the edge so near to blue light. A solar cell's efficiency could be far from this one."]}, "run_times": {"this_property": ["HSE06 single point with band energies (10 atoms, 25 k-points, bands at 2 k-points): 12 s on 16 vCPUs (Intel Xeon).", "r²SCAN+rVV10 single point with independent-particle optics (10 atoms, 4×4×4 k-mesh, 95 bands, k·p interpolation between the k-points): 54 s on 4 vCPUs (Intel Xeon).", "r²SCAN+rVV10 single point with independent-particle optics (10 atoms, 4×4×4 k-mesh, 1 k-point for the optics, 24 empty bands): 41 s on 4 vCPUs (Intel Xeon).", "Together these used 9.5 vCPU-minutes."]}}